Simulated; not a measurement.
{"formula": "Cs2SnI6", "space_group": "Fm-3m", "property": "the optical frequencies, with the atoms that move in each", "method": {"name": "lattice dynamics at Γ, starting from the crystal as relaxed in r²SCAN+rVV10", "program": "our DFT code", "run_in": "r²SCAN+rVV10", "as_run": ["Our DFT code calculated the vibrations at Γ from displacements in r²SCAN+rVV10, for the relaxed crystal."], "in_general": "The harmonic frequencies at the zone centre of the primitive cell are calculated in the ground state's own method and magnetic order, for a metal or an insulator. They leave out the longitudinal shift, anharmonicity and the rest of the zone, so they can't show that a crystal is stable. Against 15 or more crystals' measurements, r²SCAN's and HSE06's highest frequency was typically 2 or 3% off, more if soft. Our DFT code gives the force constants, or VASP the forces on displaced atoms, from which our own scripts take them. The scripts impose the crystal's symmetry and the acoustic sum rule, and find the modes."}, "notes": ["Our DFT code calculated the vibrations at Γ from displacements in r²SCAN+rVV10, for the relaxed crystal."], "caution": "Some of these results are doubtful; see the notes after them.", "values": {"lowest_optical_vibration_at_Γ_in_cm⁻¹": 14, "highest_vibration_at_Γ_without_the_longitudinal_shift_in_cm⁻¹": 162}, "structure": {"cell": {"a": 11.613}, "sites": [["Cs", "8c", 0.25, 0.25, 0.25], ["Sn", "4a", 0, 0, 0], ["I", "24e", 0.2474, 0, 0]], "relaxed_in": "r²SCAN+rVV10", "starting_structure": "a measured one from the Crystallography Open Database"}, "notes_on_the_results": {"notes": ["Optical vibrations at Γ in cm⁻¹, each with the element that has the largest share of its kinetic energy: 14 (×3, 100% I), 39 (×3, 93% Cs), 45 (×3, 75% Cs), 53 (×3, 100% I), 77 (×3, 93% I), 84 (×3, 84% I), 94 (×2, 100% I), 129 (100% I), 162 (×3, 70% Sn). In a polar crystal these are the transverse frequencies.", "The lowest frequency is too near zero to tell whether the crystal would distort, since for such a vibration a real one under 20 cm⁻¹ can't be told from an imaginary one.", "Each element's frequency in cm⁻¹, if one of its atoms moved in every primitive cell, all in step, with the other atoms held, as a root mean square over sites and directions: Cs 42, Sn 139 and I 76. The root mean square of all the frequencies at Γ, with the three acoustic ones as zero, is 80 cm⁻¹."], "on_the_method": {"caveats": ["The lowest frequency is too near zero to tell whether the crystal would distort, since for such a vibration a real one under 20 cm⁻¹ can't be told from an imaginary one."]}}, "run_times": {"this_calculation": ["Our DFT code, r²SCAN+rVV10 finite-difference Γ-point phonons with their ground state, 2 runs (9 atoms): 41 s (5×5×5 k-mesh) and 82 s (432 k-points) on 16 vCPUs."]}}